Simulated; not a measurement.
{"formula": "AgCrHfS4", "space_group": "Cm", "property": "altermagnetism and spin splitting", "method": {"name": "r²SCAN", "program": "dft", "known_error": "Its classing of a given order agreed with a second analysis for all 137 antiferromagnets in our tests, so it is as sure as the calculated order and structure."}, "notes": ["The values leave out spin–orbit coupling.", "The remaining notes are on the crystal's structure and ground state.", "r²SCAN can choose the wrong magnetic order, or give one to a crystal that really has none."], "caution": "The crystal's structure or ground state is in some doubt; see the notes after the results.", "structure": {"cell": {"a": 14.418, "b": 3.602, "c": 6.129, "beta": 116.98}, "sites": [["Ag", "2a", 0, 0, 0], ["Cr", "2a", 0.2532, 0, 0.2894], ["Hf", "2a", 0.7467, 0, 0.767], ["S", "2a", 0.135, 0, 0.4822], ["S", "2a", 0.358, 0, 0.0694], ["S", "2a", 0.6464, 0, 0.0186], ["S", "2a", 0.8591, 0, 0.5501]], "relaxed_in": "r²SCAN", "starting_structure": "a calculated one from the Materials Project"}, "values": {"is_altermagnet": false, "largest_spin_moment_within_a_sphere_μB": 2.76}, "ground_state": {"method": "r²SCAN", "program": "dft", "energy_above_hull_meV_per_atom": 27, "magnetic_order": "antiferromagnetic"}, "notes_on_the_results": {"notes": ["In the calculated order, spins are parallel out to 3.60 Å, and opposed in all of the Cr–Cr pairs at 6.13 Å and in all at 7.11 Å. The real crystal's pattern can be another.", "It isn't an altermagnet, since a translation takes one spin's atoms to the other's, which makes the two spins' bands the same at every k-point. None of the orders that were searched is one.", "The remaining notes are on the crystal's structure and ground state.", "Another structure of this formula, one from the Materials Project in space group Imma, lies 23 meV per atom below the crystal.", "Without a U, the gap in r²SCAN of a compound with moments on an open d shell can be several times too narrow."]}}